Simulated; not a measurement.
{"formula": "La2P3N7", "space_group": "C2/c", "property": "Seebeck coefficient against doping and temperature", "of": {"carriers": "electrons"}, "method": {"name": "Boltzmann equation at a constant relaxation time, on HSE06's bands with spin–orbit coupling, as our own script fitted them to its levels and r²SCAN's", "program": "The DFT code and BoltzTraP2 26.3.1", "known_error": "In our only tests with gaps over 1 eV in r²SCAN, on three oxides and TiCoSb, whose gaps reach 2.2 eV, it fell short of all 14 measured coefficients, typically by a third."}, "notes": ["BoltzTraP2 interpolated the bands from 314 k-points that symmetry leaves distinct, and misses further points near the edges by about 2 meV.", "Each mass is that of one parabolic band with as many electrons and the same conductivity or Seebeck coefficient.", "The values without an axis are for grains of all orientations side by side. In so low a symmetry the axes are the conductivity's principal ones, which are found anew at each doping and temperature.", "While one sign of carrier conducts, the coefficient depends on how the relaxation time changes with energy, and not on its length. The second set of values has scattering in proportion to the density of states, which in doped crystals missed measurements by more, nearly always falling short, and sometimes had the wrong sign.", "Doping only moves the Fermi level in the static crystal's bands, which is crude at 10²¹ per cm³. Phonon drag and polarons are left out, and whether the crystal can be so doped or so heated isn't calculated.", "The remaining notes are on the crystal's structure and ground state.", "The gap in r²SCAN is typically 20 to 30% too narrow, by our tests."], "caution": "Some of these results are doubtful; see the notes after them.", "structure": {"cell": {"a": 7.851, "b": 10.39, "c": 7.82, "beta": 111.1}, "sites": [["La", "8f", 0.2264, 0.042, 0.4787], ["P", "4e", 0, 0.7436, 0.25], ["P", "8f", 0.1145, 0.273, 0.1338], ["N", "4e", 0, 0.3445, 0.25], ["N", "8f", 0.0293, 0.3472, 0.9303], ["N", "8f", 0.107, 0.1212, 0.1336], ["N", "8f", 0.177, 0.163, 0.7713]], "relaxed_in": "r²SCAN", "starting_structure": "a guess, made by putting other elements into another crystal's structure, and relaxing or resizing it with learned potentials"}, "values": {"net_doping_per_cm3": [1e+18, 1e+19, 1e+20, 1e+21], "seebeck_coefficient_microvolt_per_K": {"300 K": [-568, -372, -196, -101], "600 K": [-708, -510, -318, -150], "900 K": [-766, -568, -371, -183]}, "seebeck_coefficient_with_scattering_by_density_of_states_microvolt_per_K": {"300 K": [-484, -288, -106, -9], "600 K": [-603, -406, -214, -71], "900 K": [-687, -489, -294, -134]}, "seebeck_coefficient_by_axis_microvolt_per_K": {"best conducting": {"300 K": [-563, -367, -191, -94], "600 K": [-700, -503, -310, -145], "900 K": [-758, -560, -363, -176]}, "second": {"300 K": [-580, -385, -210, -105], "600 K": [-719, -521, -328, -155], "900 K": [-775, -577, -380, -191]}, "third": {"300 K": [-564, -368, -193, -110], "600 K": [-710, -513, -320, -154], "900 K": [-768, -570, -373, -185]}}, "conductivity_over_relaxation_time_1e18_per_ohm_m_s": {"300 K": [0.023, 0.23, 2.1, 14], "600 K": [0.015, 0.15, 1.4, 12], "900 K": [0.011, 0.11, 1.1, 9.7]}, "conductivity_over_relaxation_time_by_axis_1e18_per_ohm_m_s": {"best conducting": {"300 K": [0.035, 0.34, 3.0, 19], "600 K": [0.021, 0.21, 2.0, 16], "900 K": [0.015, 0.15, 1.5, 13]}, "second": {"300 K": [0.018, 0.18, 1.7, 14], "600 K": [0.013, 0.13, 1.3, 11], "900 K": [0.011, 0.1, 1.0, 9.3]}, "third": {"300 K": [0.016, 0.16, 1.4, 9.6], "600 K": [0.01, 0.1, 0.99, 8.1], "900 K": [0.0079, 0.079, 0.78, 6.8]}}, "fermi_level_above_the_conduction_band_bottom_eV": {"300 K": [-0.11, -0.04, 0.02, 0.13], "600 K": [-0.29, -0.17, -0.05, 0.1], "900 K": [-0.5, -0.33, -0.15, 0.05]}, "conductivity_mass_in_electron_masses": {"300 K": [1.2, 1.2, 1.4, 2.0], "600 K": [1.9, 1.9, 2.0, 2.4], "900 K": [2.5, 2.5, 2.5, 2.9]}, "seebeck_mass_in_electron_masses": {"300 K": [1.8, 1.8, 2.0, 3.6], "600 K": [2.6, 2.6, 2.7, 3.1], "900 K": [2.7, 2.7, 2.8, 2.8]}, "highest_power_factor_over_relaxation_time_1e10_W_per_m_K2_s": {"300 K": 14, "600 K": 26, "900 K": 32}, "doping_at_that_power_factor_per_cm3": {"300 K": 1e+21, "600 K": 9e+20, "900 K": 1e+21}, "seebeck_coefficient_at_that_power_factor_microvolt_per_K": {"300 K": -101, "600 K": -160, "900 K": -183}, "gap_of_these_bands_eV": 3.96}, "ground_state": {"method": "r²SCAN", "program": "dft", "energy_above_hull_meV_per_atom": 0, "magnetic_order": "none"}, "notes_on_the_results": {"notes": ["The bands are r²SCAN's, corrected by a fit to HSE06's own levels at 50 k-points. Near the edges the fit misses a point that is left out of it by about 11 meV, on average.", "The bands have a gap of 3.96 eV, against a gap of 3.16 eV in r²SCAN with spin–orbit coupling. HSE06 places f bands only roughly, so these results would be unreliable if the narrow f bands of La lay near a band edge, which this calculation doesn't tell.", "Within 0.3 eV of their bottom, the conduction bands have minima at a point near k = (0, 0, 0.35) (2 valleys) and at a point near k = (0.7, 0, −0.19) (2 valleys, 0.12 eV higher). Here k is in the reciprocal axes of the conventional cell. Near the conduction band's bottom the fit misses one of HSE06's own levels by 40 meV, so a valley there may be only the fit's, and the electrons' masses and coefficients may be well off. Valleys with a barrier of under 15 meV between them count as one.", "The highest power factor is sought among the dopings of 10¹⁷ to 10²¹ per cm³ that give the coefficient the carriers' own sign, and leave the Fermi level within 0.5 eV of the gap. At 300 and 900 K it is still rising at one of those limits."]}, "run_times": {"this_property": ["r²SCAN+SOC single point with band energies, 9 runs (24 atoms, 36 k-points): from 18 s (bands at 12 k-points) to 52 s (bands at 66 k-points) on 16 vCPUs, summing to 5.3 min.", "Gaussian-process model of a hybrid's correction to the bands, 4 runs: 2 to 4 s each on 4 vCPUs, summing to 12 s.", "HSE06+SOC single point with band energies, 4 runs (24 atoms, 18 k-points, light settings): from 80 s (bands at 9 k-points) to 95 s (bands at 12 k-points) on 32 vCPUs (AMD EPYC), summing to 5.9 min.", "BoltzTraP2, band interpolation and Boltzmann transport (24 atoms, 14 bands, 314 irreducible k-points): 5 s on 4 vCPUs (Intel Xeon).", "BoltzTraP2, band interpolation and search for valleys (24 atoms, 14 bands, 314 irreducible k-points): 3 s on 4 vCPUs (Intel Xeon).", "Together these used 4.6 vCPU-hours."]}}